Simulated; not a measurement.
{"formula": "SrTe", "space_group": "Fm-3m", "property": "relaxed structure and ground state", "method": {"name": "SCAN", "program": "VASP 6.6.1", "in_general": "The crystal is relaxed with density functional theory in VASP, a plane-wave PAW code, using SCAN, a meta-GGA functional, with spin. DFT starts from a learned potential's guess (PET-MAD or PET-OMat) where that lies near the starting structure, and from the starting structure too where the guess goes far. A few collinear magnetic orders are tried wherever a moment survives, and the relaxation keeps the starting symmetry unless such an order lowers it. All this is at 0 K, for perfectly ordered crystals, without zero-point energy, spin–orbit coupling, a Hubbard U or long-range dispersion forces. VASP gives the energies, forces and stresses, and our own optimiser moves the atoms and the cell, with the stress corrected for the finite cutoff.", "caveats": ["Spin–orbit coupling, which is left out, may narrow this gap. In our tests on 257 tellurides, pooled over methods from PBE and r²SCAN to hybrids and G₀W₀, it took 0.2 eV off the gap in the median, and up to 0.6."]}, "values": {"volume_Å3_per_atom": 37.1, "density_g_per_cm3": 4.82, "formation_energy_eV_per_atom": -1.933, "band_gap_eV": 2.11, "least_direct_gap_eV": 2.86, "magnetic_order": "none"}, "structure": {"cell": {"a": 6.671}, "sites": [["Sr", "4a", 0, 0, 0], ["Te", "4b", 0.5, 0.5, 0.5]], "relaxed_in": "SCAN", "starting_structure": "a calculated one from the Materials Project", "before_relaxation": {"space_group": "Fm-3m", "cell": {"a": 6.712}, "sites": [["Sr", "4a", 0, 0, 0], ["Te", "4b", 0.5, 0.5, 0.5]]}}, "notes_on_the_results": {"notes": ["Relaxed SrTe: space group Fm-3m, 2 atoms in the primitive cell, 37.10 Å³ per atom, 4.82 g/cm³", "Neighbours: Sr has 6 Te at 3.34 Å [SrTe₆ octahedron]. Te has 6 Sr at 3.34 Å.", "Formation energy: −1.933 eV per atom, from fcc Sr (space group Fm-3m, ferromagnetic in SCAN, unlike the real metal) and trigonal Te (space group P3_121).", "Magnetism: no moments survive from a start with parallel spins.", "Band gap (SCAN): 2.11 eV, indirect, from Γ to X. The least direct gap is 2.86 eV, at X. Spin–orbit coupling, which is left out, may narrow this gap. In our tests on 257 tellurides, pooled over methods from PBE and r²SCAN to hybrids and G₀W₀, it took 0.2 eV off the gap in the median, and up to 0.6."]}, "run_times": {"this_calculation": ["VASP, SCAN single point (2 atoms, 4×4×4 k-mesh, spin-polarised, light settings): 23 s on 4 vCPUs (AMD EPYC).", "The learned potential PET-OMat, finite-difference Hessian to precondition DFT's relaxation, 2 runs (2 atoms): 10 s each on 4 vCPUs.", "VASP, SCAN relaxation, 2 runs (2 atoms, 3 steps): 66 s (4×4×4 k-mesh) and 84 s (7×7×7 k-mesh) on 4 vCPUs (AMD EPYC).", "VASP, SCAN single point with band energies (2 atoms, 5×5×5 k-mesh, bands at 66 k-points): 75 s on 4 vCPUs (AMD EPYC).", "Together these used 18 vCPU-minutes."]}}